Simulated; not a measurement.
{"film": "amorphous In–Ga–Zn oxide (In:Ga:Zn = 4:1:1)", "defect": "one H in an oxygen vacancy", "method": "Plane-wave PAW DFT in VASP 6.6.1, with the potentials In_d, Ga_d_GW, Zn, O and H, at 450 eV, in a periodic amorphous cell of about 72 metal atoms, made self-consistent at the one k-point (¼, ¼, ¼). Each run begins with a rough one in PBEsol, which in a charged cell gives a BRMIX warning, as it starts from neutral atoms. Every run is a single point at a structure that r²SCAN relaxed in our DFT code, in a cell that a learned potential had quenched. A defect's structure is a minimum from a search about one site. It needn't be the lowest there, nor its charge the stable one. The cell has one defect for about 100 O, and a uniform background cancels any charge. Its O are matched to the perfect film's by the least movement, which also names any vacant site, and a distance from the defect is from the nearest of that site and its H. r²SCAN and LAK are meta-GGAs, and HSE06 is a screened hybrid. A shift is a core electron's binding energy, as XPS sees it, less its element's mean in the perfect cell. An initial-state shift has no hole, and is that of the depth of r²SCAN's 1s level, for the metals too. A shift with the hole comes from the cost in total energy of taking an electron from one atom's O 1s, In 3d, Ga 2p or Zn 2p shell and out of the cell, while the valence electrons relax, without spin, and the atoms and the other core electrons are held. That cost less the 1s level's depth is set against its mean over eight O, or two atoms of that metal, drawn at random from the perfect cell, and the difference is added to the initial-state shift. A defect's cell is aligned with the perfect one on the levels of the half of the atoms that lie furthest from the defect. The atoms described are any hydroxyl's O, the nearest metal to any H on metal and, where electrons are trapped, the nearby metal or pair of metals whose spheres gain most s electrons in r²SCAN. Beside an H, those must also match the metals that hold the electrons in our DFT code. If that leaves no O or no metal, the most changed one is added, which is that within 4 Å whose 1s level the defect moves most, up or down. In, Ga and Zn count as bonded to O within 2.65, 2.35 and 2.5 Å, and to H within 2.45, 2.2 and 2.25, and H to O within 1.3.", "film's_making": "The film is modelled by 7 cubic, periodic and stoichiometric cells of 174 atoms, with no surface and no hydrogen of their own. A learned potential cooled each from a melt, at 10 K/ps from 1,900 to 700 K, at no pressure. 1 more of this film's cells was dropped for beginning to crystallise. r²SCAN relaxed the cells to zero pressure, though a cube keeps a shear stress of about 1 GPa, and aged them: it put a vacancy (neutral, and +2) or a proton at each O, or a hydride beside each metal atom, relaxed, undid that and relaxed again, and kept any form that was over 0.04 eV lower with no O–O or metal–metal bond. A wider search can still find lower ones. A sputtered or ALD film isn't made so, and its structure may differ.", "known_errors": "An initial-state shift can have the wrong sign beside a defect: in our first 450 or so defects, r²SCAN's hole added 0.4 to 1.0 eV at a hydroxyl, and took 0.3 to 1.0 eV from a metal with trapped electrons, 0.2 ± 0.1 from a hydride's metal and 0.1 ± 0.2 from an O beside a vacancy. Beside a charged defect that was alone, with no free carriers, the shifts would be roughly 0.2 eV higher for each positive charge and lower for each negative one, which can be 100% of them, and that isn't added. The few drawn atoms leave the zero of the shifts with a hole unsure by about 0.04 eV, or 8% of a shift of 0.5 eV. In five defects' cells, a cutoff of 600 eV or four k-points moved r²SCAN's shifts by at most 0.01 eV, or 2% of their mean size. Between gases, such shifts were within about 5% of those of PySCF with all electrons, though each metal had only two or three gases. No larger cell was tried, and no second code has repeated a film.", "lab_check": "Against hydroxyls' measured O 1s shifts in eight crystalline hydroxides and oxyhydroxides, r²SCAN's were 14% (0.16 eV) off on average, mostly too small, which passes our bar of 25%. LAK's and HSE06's were 12% off. In amorphous InGaZnO₄, ZnGa₂O₄ and ZnAl₂O₄, seven separations of O 1s from a metal's line, less the same in that metal's own oxide, were 92% (0.23 eV) off in r²SCAN, which misses that bar, though the sources themselves scatter by 0.1 to 0.3 eV. The shifts of metal–metal bonds in GaSe and InSe had the right sign and were 33% too small, but are too few for a test. No shift at a vacancy or a hydride was checked.", "series": "XPS shifts: single H atoms in oxygen vacancies in amorphous In–Ga–Zn oxide (In:Ga:Zn = 4:1:1)", "cell": {"name": "cell 5, site 151", "atoms_with_no_defect": "In48 Ga12 Zn12 O102", "side_Å": 13.17, "film's_density_g/cm³": 6.37}, "charge": "+1", "hydrogen_is": "H on metal", "metals_about_the_vacant_site_in_the_perfect_film": "In2Ga", "atoms_within_4_Å_of_the_defect_or_described_below,_by_their_numbers_in_this_cell,_xyz_in_Å": "the vacant site: 0.11 -0.01 -0.06; H 173: 0.00 0.00 0.00; Ga 58: -1.57 -0.07 -0.26; In 35: 1.03 1.58 1.47; O 144: 1.87 -0.38 1.62; In 38: 1.36 -2.16 0.73; O 97: -1.99 1.56 -1.09; O 157: -2.38 -0.01 1.40; O 73: 2.13 -1.60 -1.22; O 153: -2.14 -1.44 -1.34; O 132: 1.24 1.71 -2.20; O 133: 0.01 3.12 0.38; O 87: -0.60 -2.98 0.95; In 37: 1.90 -0.21 -2.80; O 166: -0.55 1.63 2.84; In 28: -0.78 1.77 -3.00; O 150: -0.25 -0.29 -3.61; O 162: 2.67 2.52 0.45; Ga 55: -2.33 1.51 2.49; Ga 54: -1.90 3.45 0.05; Zn 63: -1.52 -1.73 -3.24; In 42: 1.38 3.56 -1.27", "atoms": [{"line": "O 1s of atom 144", "is": "the most changed O within 4 Å", "neighbours_(and_how_many_O_each_metal_has)": "Ga at 1.83 Å (4 O), In at 2.05 Å (5 O), In at 2.14 Å (5 O)", "from_the_defect_Å": 2.46, "in_the_perfect_film": "Ga at 1.79 Å (4 O), In at 2.05 Å (5 O), In at 2.22 Å (6 O)", "moved_from_there_Å": 0.25, "initial-state_shift_in_r²SCAN_eV": 0.43, "of_which_the_change_from_the_perfect_film_eV": 0.51, "shift_with_the_hole_eV": {"r²SCAN": 0.6, "LAK": 0.61, "HSE06": 0.61}}, {"line": "Ga 2p of atom 58", "is": "the nearest metal to an H on metal", "neighbours": "O at 1.84, 1.85 and 1.87 Å; H at 1.59 Å; nearest metal Ga at 3.27 Å", "from_the_defect_Å": 1.59, "in_the_perfect_film": "O at 1.82, 1.84, 1.84 and 1.87 Å; nearest metal Ga at 3.26 Å", "moved_from_there_Å": 0.13, "initial-state_shift_in_r²SCAN_eV": 0.22, "of_which_the_change_from_the_perfect_film_eV": 0.44, "shift_with_the_hole_eV": {"r²SCAN": 0.09, "LAK": 0.07, "HSE06": 0.07}}], "other_atoms_within_4_Å": {"columns": "the atom (and its neighbours), its distance from the defect in Å, its initial-state shift in r²SCAN, and the change in that from the perfect film, in eV", "rows": ["In 35 (5 O and 1 H, was 6 O) 2.40 0.24 0.39", "In 38 (5 O) 2.61 0.26 0.22", "O 97 (In2Ga2) 2.75 0.42 0.02", "O 157 (InGa2) 2.76 0.20 0.13", "O 73 (In4) 2.82 0.07 -0.09", "O 153 (In2GaZn) 2.91 0.09 0.02", "O 132 (In3) 2.96 -0.32 -0.07", "O 133 (In3Ga) 3.14 0.44 0.19", "O 87 (In3Zn) 3.18 0.24 0.09", "In 37 (5 O) 3.27 -0.12 -0.02", "O 166 (InGaZn) 3.32 -0.13 0.22", "In 28 (6 O) 3.54 -0.13 -0.10", "O 150 (In3Zn) 3.57 0.11 -0.04", "O 162 (In2GaZn) 3.64 0.26 0.09", "Ga 55 (4 O) 3.73 -0.27 0.10", "Ga 54 (5 O) 3.94 0.20 0.05", "Zn 63 (4 O) 3.96 -0.17 -0.06", "In 42 (6 O) 3.97 0.26 0.08"]}, "initial-state_shifts_in_r²SCAN_of_the_cell's_101_O": {"mean_change_from_the_perfect_film_of_the_11_within_4_Å_eV": 0.1, "greatest_eV": {"here": 0.89, "at_the_same_sites_in_the_perfect_film": 0.86}, "number_over_+0.8_eV": {"here": 1, "at_the_same_sites_in_the_perfect_film": 1}}, "rough_addition_to_the_shifts_beside_the_defect_if_it_were_alone,_with_no_background_or_free_carriers,_as_a_point_charge_in_the_film's_calculated_static_permittivity_eV": 0.18, "mean_seconds_for_one_hole_on_16_vCPUs,_with_the_last_two_starting_from_r²SCAN's_orbitals": {"the start in PBEsol": 271, "r²SCAN": 516, "LAK": 608, "HSE06": 2762}, "run_times": ["r²SCAN ground state, with core levels and field gradients, in VASP, 2 runs (174 atoms): 511 to 583 s each on 16 vCPUs (AMD EPYC, Intel Xeon).", "single points with a core hole in r²SCAN, then LAK, then HSE06, in VASP, 2 runs (174 atoms): 3,437 to 4,884 s each on 16 vCPUs (AMD EPYC).", "LAK ground state, with core levels and field gradients, in VASP (174 atoms): 653 s on 16 vCPUs (Intel Xeon).", "HSE06 ground state, with core levels and field gradients, in VASP (174 atoms): 3,623 s on 16 vCPUs (AMD EPYC)."]}